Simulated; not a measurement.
{"formula": "Li2PdF4", "space_group": "P2_1/c", "property": "refractive index and optical absorption", "method": {"name": "r²SCAN by independent particles, moved to HSE06's gap, without excitons, local fields, phonons or spin–orbit coupling", "program": "dft", "known_error": "In our tests on 54 crystals with direct gaps over 1.2 eV, it missed the refractive index measured below the gap by 3% on average, while Abbe numbers were about a quarter too high, and absorption near the edge was often only half the measured."}, "notes": ["If this gap lies between the filled and the empty d levels of Pd, excitations within that shell can absorb light far below it.", "The onsets share the error of HSE06's gap. We have no test on such crystals, and in our tests on nine compounds of Pd, Pt or Ir without moments, none an oxide, fluoride or chloride, HSE06 missed the measured gap by 0.3 eV on average, either way.", "Coordinates of k are in the reciprocal axes of the conventional cell."], "caution": "Some of these results are doubtful; see the notes after them.", "structure": {"cell": {"a": 3.044, "b": 5.221, "c": 9.439, "beta": 94.66}, "sites": [["Li", "4e", 0.242, 0.0223, 0.3509], ["Pd", "2a", 0, 0, 0], ["F", "4e", 0.1932, 0.687, 0.6779], ["F", "4e", 0.2441, 0.1691, 0.5715]], "relaxed_in": "r²SCAN", "starting_structure": "a calculated one from the Open Quantum Materials Database"}, "values": {"refractive_index_at_long_wavelengths": 1.63, "electronic_permittivity": 2.65, "refractive_index_at_589_nm": 1.65, "refractive_index_at_589_nm_by_polarisation": {"at 25° from a": 1.57, "at 29° from c": 1.68, "along b": 1.7}, "birefringence_at_long_wavelengths": 0.108, "birefringence_at_589_nm": 0.12, "abbe_number": 35, "onset_of_direct_absorption_at_1_per_μm_eV": 4.2, "onset_above_band_gap_eV": 1.24, "onset_of_direct_absorption_at_10_per_μm_eV": 4.56, "direct_absorption_at_589_nm_per_μm": 0, "efficiency_of_an_ideal_solar_cell_0.5_μm_thick_by_direct_absorption_percent": 1.8}, "ground_state": {"method": "r²SCAN", "program": "dft", "energy_above_hull_meV_per_atom": 28, "magnetic_order": "none"}, "notes_on_the_results": {"notes": ["Every transition is moved up by 1.88 eV, which makes the least direct gap 2.99 eV, as in HSE06. The band gap in HSE06 is 2.96 eV, and without phonons nothing is absorbed between the two.", "The transition across r²SCAN's least direct gap, at a point near k = (0.5, 0.4, 0), is forbidden or nearly so: its Kane energy 2|p|²/m is under 0.01 eV. No transition at that point up to 3.0 eV higher has a mean Kane energy of 1 eV.", "Direct absorption that is under 1 per μm, but can still matter in a thick piece, begins at the least direct gap of 2.99 eV.", "Some polarisation reaches 1 per μm at 3.02 eV, but from 3.26 to 4.13 eV none does, and only at 4.29 eV do they all. The first polarisation lies nearly perpendicular to the ab plane and the last perpendicular to the bc plane, 84° apart. In between, the strongest absorption falls back to 0.61 per μm, at 3.72 eV.", "Up to 10 eV, the mean ε₂, smoothed by 0.1 eV, has peaks of 0.54 at 4.6 eV, 4.2 at 8.0 eV and 5.6 at 8.8 eV.", "Sunlight (AM1.5G) offers 2.1 mA/cm² above the band gap of 2.96 eV, of which a film 500 nm thick on a mirror, with no reflection at its front, absorbs 0.8. With only the radiative loss of a perfect absorber with that gap, a film's efficiency would be 1.8%. That is as uncertain as the absorption near the edge.", "The shift exceeds the gap that it corrects, so the strength of the absorption near the edge is uncertain.", "A weaker band lies below the main absorption, and the onset at 1 per μm may be either's.", "The remaining notes are on the crystal's structure and ground state.", "In our tests on compounds of Rh, Ir, Pd, Pt or Au with oxygen or a halogen, so narrow a gap in r²SCAN was typically 45 to 65% narrower than HSE06's, which may itself be too wide."]}, "run_times": {"this_property": ["HSE06 single point with band energies (14 atoms, 135 k-points, bands at 9 k-points): 23 s on 16 vCPUs (Intel Xeon).", "r²SCAN single point with independent-particle optics (14 atoms, 112 k-points, 56-point k-mesh for the optics, 98 bands, k·p interpolation between the k-points): 59 s on 4 vCPUs (Intel Xeon).", "r²SCAN single point with independent-particle optics (14 atoms, 112 k-points, 1 k-point for the optics, 28 empty bands): 22 s on 4 vCPUs (Intel Xeon).", "Together these used 12 vCPU-minutes."]}}